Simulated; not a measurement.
{"formula": "CuAg2", "space_group": "P4/nmm", "property": "relaxed structure and formation energy", "method": {"name": "r²SCAN", "program": "dft", "known_error": "On alloys and other crystals with few anions or none in our tests, it missed measured formation enthalpies by 0.05 eV per atom and volumes by 1.5% on average. Its competing phases and elements may have used any of our builds. Put on one zero, their energies agreed within 0.13 meV per atom in nine of ten, but about one magnetic run in fifty ended in another state."}, "notes": ["A learned potential took the relaxation's first steps, and DFT finished it. No distortion of lower symmetry was looked for, except any that an order of spins or orbitals brings, so the crystal may be unstable against one.", "The hull is built from a list of measured and predicted phases of these elements, in the same method. Most of those were relaxed by a learned potential and then loosely by DFT, which in a few left the potential's cell as it was.", "In our tests the cohesive energies of 22 transition metals missed by 0.4 eV per atom on average, and a compound carries its elements' errors in proportion.", "The states at the Fermi level are averaged over about 0.1 eV.", "A label such as Ag1 counts that element's sites, in the structure's order.", "The formation energy is relative to fcc Cu and fcc Ag."], "structure": {"origin_choice": 2, "cell": {"a": 2.857, "c": 11.283}, "sites": [["Cu", "2c", 0.25, 0.25, 0.0624], ["Ag", "2c", 0.25, 0.25, 0.407], ["Ag", "2c", 0.25, 0.25, 0.7795]], "relaxed_in": "r²SCAN", "before_relaxation": {"source": "a calculated one from the Open Quantum Materials Database", "space_group": "P4/nmm", "origin_choice": 2, "cell": {"a": 2.863, "c": 11.605}, "sites": [["Cu", "2c", 0.25, 0.25, 0.064], ["Ag", "2c", 0.25, 0.25, 0.4078], ["Ag", "2c", 0.25, 0.25, 0.7773]]}}, "values": {"formation_energy_eV_per_atom": 0.053, "energy_above_hull_meV_per_atom": 53, "cohesive_energy_eV_per_atom": 3.16, "band_gap_eV": 0.0, "states_at_fermi_level_per_eV_per_atom": 0.27, "unenhanced_sommerfeld_coefficient_mJ_per_K2_per_mol_of_atoms": 0.63, "density_g_per_cm3": 10.07, "volume_Å3_per_atom": 15.35, "magnetic_order": "none", "dimensions_of_bonding": 3, "is_polar": false, "nearest_neighbours_Å": {"Cu–Cu": 2.46, "Cu–Ag": 2.69, "Ag–Ag": 2.86}, "neighbours": {"Cu": "8 Cu (4 at 2.46 and 4 at 2.86 Å) and 4 Ag at 2.69 Å", "Ag1": "12 Ag (4 at 2.86, 4 at 2.91 and 4 at 2.92 Å) [cuboctahedron]", "Ag2": "4 Cu at 2.69 Å and 8 Ag (4 at 2.86 and 4 at 2.92 Å)"}, "lowest_mixture_of_other_formulas": [{"formula": "Ag", "share_of_atoms": 0.667}, {"formula": "Cu", "share_of_atoms": 0.333}], "energy_above_that_mixture_meV_per_atom": 53}, "notes_on_the_results": {"notes": ["Another structure of this formula, one from OQMD in space group I4/mmm, lies 11 meV per atom below the crystal. That structure has a formation energy of 0.042 eV per atom and 15.4 Å³ per atom, and is listed with 9 atoms in its primitive cell. On its own mesh of k-points, that structure's gap is zero in r²SCAN.", "No lower state came from starting with parallel spins."]}, "run_times": {"relaxation_and_ground_state": ["The learned potential PET-MAD, first guess at the structure, which DFT may not use (6 atoms): 11 s on 4 vCPUs (AMD EPYC).", "r²SCAN single point, 5 runs (6 atoms): from 7 s (324 k-points, light settings) to 13 s (972 k-points) on 4 vCPUs (AMD EPYC), summing to 44 s.", "r²SCAN relaxation (6 atoms, 392 k-points, 12 steps): 29 s on 4 vCPUs (AMD EPYC).", "r²SCAN relaxation (6 atoms, 972 k-points, 6 steps): 8 s on 16 vCPUs (AMD EPYC).", "r²SCAN single point with band energies (6 atoms, 484 k-points, bands at 207 k-points): 19 s on 4 vCPUs (AMD EPYC).", "Together these used 9.0 vCPU-minutes."]}}